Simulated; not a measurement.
{"material": "amorphous Sb₄₀Se₆₀", "family": "selector and phase-change alloys", "design": {"base": "Se", "second": "Sb", "second_percent": 40, "third": null, "third_percent": 0, "fourth": null, "fourth_percent": 0}, "nominal_atomic_percent": {"Sb": 40.0, "Se": 60.0}, "method": "One cell of this glass, which learned potentials quenched from the melt and DFT then relaxed. One cell's values scatter about the glass's. The melts were cooled under a load, which was chosen to bring six trial glasses near their measured densities. So fast a quench leaves more disorder than a real glass has, and the composition may really crystallise or unmix. VASP then calculated the cells in r²SCAN+rVV10 at one k-point, without spin. A cell counts as relaxed if no force is over 0.15 eV/Å. A learned potential proposes how the ions follow a strain or a field, and directions in which it slides are pinned. That can leave one cell's modulus a fifth too high. The moduli are Voigt's averages, an upper bound. Neighbours are counted within 0.4 Å of the sum of their covalent radii but not across four-membered rings, and their means are over the atoms. The mean bond length averages each kind of bond's median. The formation energy is from the elements' crystals and molecules, whose runs had their own cutoff and k-meshes, with no correction. The electrons' responses are plain r²SCAN's. The spectrum is of independent electrons on a finer mesh, with the empty bands raised by HSE06's shift. Tauc's line is fitted where α is 100,000 to 400,000 per cm. The index is at 1550 nm, from that spectrum alone. The index leaves out the defects' absorption, below the Tauc gap or under 0.25 eV in r²SCAN. A nearly gapless cell's index can be a fifth from the others'.", "check_against_measurements": {"summary": "Against measurements on chalcogenide films and glasses, this method's mean error, and its root-mean-square error in a change, were: density 3% low and 4% (32 cases, and 1 with no value); Young's modulus 14% low and 20% (32 cases); index 7% high and 11% (18 cases); dielectric constant κ 4% high and 24% (8 cases, and 2 with no value); Tauc gap 22% low and 29% (27 cases). Over amorphous materials of all sorts, they were 1% high and 2% for 50 bond lengths, and 1% high and 13% for 53 coordination numbers. Between like materials the Tauc gap did no better than predicting no change. There were too few cases to judge dielectric constant κ. No formation energy or thermal conductivity was compared.", "properties": {"density": {"bar": "met", "least_change_taken_as_resolved": "10%"}, "Young's modulus": {"bar": "missed, with an error in a change of 20%, against a bar of 13% and 44% for predicting no change", "least_change_taken_as_resolved": "22%"}, "refractive index": {"bar": "missed, with an error in a change of 11%, against a bar of 3.5% and 22% for predicting no change", "least_change_taken_as_resolved": "13%"}, "mean bond length": {"bar": "missed, with an error in a change of 2.7% among films, against a bar of 2% and 22% for predicting no change", "least_change_taken_as_resolved": "4%"}, "mean coordination number": {"bar": "missed, with an error in a change of 13% (15% among films), against a bar of 10% and 69% for predicting no change", "least_change_taken_as_resolved": "17%"}}, "failed": {"Tauc gap, between like materials": "an error in a change of 29%, against a bar of 9% and 24% for predicting no change"}}, "atoms_in_the_cell": {"Sb": 40, "Se": 60}, "density_g_per_cm3": 5.224, "youngs_modulus_gpa": 19.785, "mean_coordination": 2.6, "mean_bond_length_angstrom": 2.64, "formation_energy_ev_per_atom": -0.208, "static_dielectric_constant": 28.686, "refractive_index": 3.322, "tauc_gap_ev": 1.391, "bulk_modulus_gpa": 16.96, "shear_modulus_gpa": 7.577, "electronic_dielectric_constant": 10.823, "hse06_gap_between_levels_at_gamma_ev": 1.567, "failures": [], "structure_from_the_learned_potential": {"cubic_cell_side_angstrom": 14.398, "positions_angstrom": {"Sb": [[8.472, 6.165, 11.201], [13.646, 4.267, 12.211], [6.874, 6.313, 4.854], [4.505, 10.094, 1.844], [12.167, 13.703, 11.83], [13.796, 6.812, 3.552], [3.878, 3.322, 8.789], [5.613, 7.101, 9.214], [13.28, 14.156, 1.443], [4.165, 2.13, 2.308], [6.202, 5.737, 1.409], [0.691, 13.719, 4.467], [0.594, 12.433, 9.019], [11.438, 11.354, 8.42], [4.313, 8.814, 5.948], [7.735, 11.41, 6.777], [0.858, 10.575, 0.654], [3.234, 3.747, 13.357], [6.407, 2.352, 5.887], [10.412, 0.778, 6.719], [10.354, 9.854, 12.125], [1.534, 0.257, 12.31], [13.533, 8.189, 12.327], [9.536, 1.753, 3.074], [8.199, 13.039, 10.947], [4.193, 13.341, 6.068], [14.018, 5.444, 8.274], [10.117, 2.296, 11.061], [10.139, 5.329, 8.033], [14.34, 9.968, 6.107], [4.228, 13.698, 9.713], [10.524, 8.575, 5.467], [8.689, 11.252, 2.889], [6.37, 9.997, 11.874], [12.905, 3.163, 4.526], [6.693, 13.974, 0.685], [10.145, 7.57, 1.228], [8.415, 3.242, 14.099], [2.62, 7.269, 14.096], [2.364, 4.401, 5.41]], "Se": [[12.085, 3.772, 8.848], [10.113, 4.683, 12.66], [12.232, 9.672, 14.035], [10.474, 7.234, 9.935], [6.614, 11.582, 4.405], [13.054, 12.731, 6.954], [3.484, 1.754, 10.86], [2.47, 12.291, 11.088], [0.7, 4.054, 3.367], [12.089, 5.572, 5.122], [1.143, 0.706, 2.29], [4.387, 1.572, 14.092], [6.826, 11.295, 0.851], [1.016, 7.568, 5.468], [0.676, 3.374, 7.132], [4.597, 7.116, 3.912], [12.341, 8.865, 7.518], [8.252, 4.236, 9.367], [4.767, 5.037, 10.549], [10.792, 14.268, 4.317], [9.249, 14.301, 1.187], [6.424, 3.447, 2.705], [13.603, 12.099, 3.075], [2.569, 11.916, 4.594], [3.48, 7.105, 7.718], [11.765, 2.894, 2.173], [8.204, 10.539, 9.919], [6.893, 8.374, 6.511], [2.394, 14.28, 7.745], [3.332, 5.046, 1.278], [3.106, 11.864, 0.598], [1.384, 9.498, 12.645], [3.522, 2.076, 5.244], [4.426, 9.085, 10.445], [10.175, 11.137, 5.42], [9.615, 12.204, 13.041], [5.837, 4.763, 6.65], [5.531, 14.388, 2.982], [14.117, 0.681, 10.513], [0.968, 5.357, 10.562], [13.848, 6.21, 14.019], [1.492, 10.074, 8.155], [4.993, 8.45, 14.261], [10.618, 14.121, 9.765], [7.784, 1.614, 12.015], [5.004, 11.534, 7.751], [8.432, 8.624, 2.937], [8.935, 5.353, 1.839], [12.238, 9.013, 3.607], [12.957, 11.084, 10.524], [9.257, 3.033, 6.074], [1.949, 8.365, 1.941], [5.942, 1.746, 8.401], [6.406, 4.754, 13.409], [11.538, 1.596, 13.162], [0.759, 2.783, 13.77], [8.702, 8.251, 13.529], [8.079, 13.994, 7.234], [5.694, 12.494, 12.081], [14.294, 12.915, 13.745]]}}, "structure_relaxed_by_dft": {"cubic_cell_side_angstrom": 14.509, "positions_angstrom": {"Sb": [[8.53, 6.324, 11.26], [13.86, 4.344, 12.36], [6.786, 6.286, 4.893], [4.617, 10.124, 1.889], [12.262, 13.89, 11.861], [13.959, 6.856, 3.567], [3.97, 3.319, 8.965], [5.631, 7.153, 9.286], [13.59, 14.42, 1.263], [4.227, 2.232, 2.376], [6.367, 5.846, 1.431], [0.682, 13.886, 4.433], [0.622, 12.412, 9.128], [11.551, 11.326, 8.414], [4.191, 8.726, 6.012], [7.713, 11.424, 6.833], [0.955, 10.659, 0.687], [3.278, 3.78, 13.498], [6.366, 2.312, 5.923], [10.265, 0.621, 6.682], [10.462, 10.024, 12.206], [1.562, 0.146, 12.407], [13.673, 8.258, 12.445], [9.458, 1.854, 3.108], [8.31, 13.185, 10.983], [4.076, 13.266, 6.127], [14.279, 5.546, 8.443], [10.175, 2.406, 11.027], [10.402, 5.586, 8.152], [14.499, 10.029, 6.15], [4.323, 13.778, 9.835], [10.63, 8.67, 5.358], [8.776, 11.43, 3.0], [6.448, 10.141, 11.948], [12.961, 3.21, 4.684], [6.589, 14.066, 0.736], [10.23, 7.663, 1.218], [8.457, 3.296, 14.075], [2.748, 7.316, 14.212], [2.37, 4.318, 5.435]], "Se": [[12.272, 3.98, 9.072], [10.163, 4.777, 12.66], [12.339, 9.767, 14.097], [10.566, 7.441, 10.049], [6.648, 11.68, 4.447], [13.271, 12.736, 7.052], [3.622, 1.645, 10.993], [2.586, 12.386, 11.238], [0.624, 3.952, 3.435], [12.138, 5.674, 5.047], [1.412, 0.531, 2.211], [4.508, 1.642, 14.279], [6.888, 11.396, 0.934], [1.016, 7.573, 5.569], [0.737, 3.434, 7.273], [4.486, 7.046, 3.97], [12.44, 8.919, 7.512], [8.357, 4.54, 9.292], [5.0, 4.998, 10.664], [10.29, 14.21, 4.241], [9.112, 0.214, 0.986], [6.485, 3.555, 2.797], [13.481, 12.483, 3.04], [2.373, 11.883, 4.67], [3.457, 7.016, 7.867], [11.868, 2.741, 2.348], [8.281, 10.688, 9.998], [6.792, 8.355, 6.53], [2.333, 14.215, 7.863], [3.385, 5.12, 1.269], [3.235, 11.896, 0.605], [1.39, 9.592, 12.791], [3.495, 1.96, 5.301], [4.488, 9.163, 10.561], [10.275, 11.239, 5.439], [9.709, 12.373, 13.12], [5.732, 4.706, 6.67], [5.545, 0.05, 3.065], [14.288, 0.645, 10.576], [1.119, 5.39, 10.716], [14.077, 6.303, 14.164], [1.493, 10.049, 8.256], [5.122, 8.507, 14.384], [10.705, 14.304, 9.804], [7.807, 1.76, 11.965], [5.036, 11.472, 7.74], [8.599, 8.767, 3.027], [9.06, 5.419, 1.817], [12.466, 9.09, 3.587], [12.9, 11.122, 10.629], [9.236, 2.94, 6.134], [2.031, 8.443, 1.927], [6.001, 1.742, 8.455], [6.449, 4.895, 13.525], [11.597, 1.708, 13.117], [0.819, 2.797, 13.892], [8.788, 8.37, 13.67], [8.006, 13.979, 7.469], [5.801, 12.659, 12.174], [14.419, 12.916, 13.756]]}}, "run_times": ["melt and quench on a learned NEP in LAMMPS, and an anneal on PET-MAD-S 1.6, 6 runs (100 atoms): 774 to 1,370 s each on 4 vCPUs (AMD EPYC, Intel Xeon).", "r²SCAN+rVV10 relaxation in VASP, 6 runs (100 atoms): 333 to 1,267 s each on 16 vCPUs (AMD EPYC, Intel Xeon).", "r²SCAN response to a field in VASP, 3 runs (100 atoms): 1,428 to 6,536 s each on 16 vCPUs (AMD EPYC, Intel Xeon).", "r²SCAN+rVV10 force constants in VASP, 3 runs (100 atoms): 419 to 495 s each on 16 vCPUs (AMD EPYC, Intel Xeon).", "r²SCAN+rVV10 elastic constants in VASP, 6 runs (100 atoms): 641 to 1,276 s each on 16 vCPUs (AMD EPYC, Intel Xeon).", "HSE06 levels in VASP, 4 runs (100 atoms): 137 to 197 s each on 16 vCPUs (AMD EPYC, Intel Xeon).", "r²SCAN optical spectrum in VASP, 4 runs (100 atoms): 421 to 654 s each on 16 vCPUs (AMD EPYC, Intel Xeon).", "r²SCAN response to a field in VASP, with no result: 73 s on 16 vCPUs (Intel Xeon)."]}